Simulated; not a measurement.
{"formula": "KCa(NH2)3", "space_group": "P2_1/c", "property": "lattice thermal conductivity", "of": {"temperature_K": 600}, "method": {"name": "the phonons' Boltzmann equation with three-phonon, four-phonon and isotope scattering, and wave-like tunnelling between branches, on forces from r²SCAN", "program": "The DFT code, phono3py 4.13 and FourPhonon 1.3, with our own scripts for the force constants", "known_error": "In our tests near 300 K, some in PBEsol, crystals that were too anharmonic for this method or had imaginary modes came out at 0.3 to 4 times the measured value."}, "notes": ["The crystal is taken as perfectly ordered, and any mixing of its elements on one kind of site, as in a solid solution, would usually lower the conductivity, and greatly if their masses differ widely.", "An element's sites are numbered in the order in which the structure lists them.", "Wavevectors q are in the reciprocal axes of the conventional cell.", "The remaining notes are on the crystal's structure and ground state.", "The gap in r²SCAN is typically 20 to 30% too narrow, by our tests."], "caution": "Some of these results are doubtful; see the notes after them.", "structure": {"cell": {"a": 6.638, "b": 11.503, "c": 6.643, "beta": 107.51}, "sites": [["K", "4e", 0.2485, 0.088, 0.1132], ["Ca", "4e", 0.3389, 0.7382, 0.5857], ["N", "4e", 0.0917, 0.6644, 0.7643], ["N", "4e", 0.303, 0.5895, 0.3132], ["N", "4e", 0.4011, 0.1711, 0.567], ["H", "4e", 0.0557, 0.5921, 0.8355], ["H", "4e", 0.0462, 0.2106, 0.7732], ["H", "4e", 0.1453, 0.5902, 0.2318], ["H", "4e", 0.2477, 0.1626, 0.5658], ["H", "4e", 0.3457, 0.5088, 0.2773], ["H", "4e", 0.4468, 0.0863, 0.5638]], "relaxed_in": "r²SCAN", "starting_structure": "a calculated one from the Materials Project"}, "values": {"conductivity_W_per_m_K": null}, "ground_state": {"method": "r²SCAN", "program": "dft", "energy_above_hull_meV_per_atom": 0, "magnetic_order": "none"}, "notes_on_the_results": {"notes": ["The conductivity isn't settled, since in displacements as large as thermal motion's at 600 K the cubic forces are 31.7% of the harmonic ones, and we trust force constants of the lattice at rest only up to 30%. The fitted force constants give no imaginary phonon.", "Its phonons' widths are on average 99.2% of their frequencies, counting none as over 100%, where we trust this perturbation theory only up to 8%. Without four-phonon scattering, whose calculated rates are unsure once they are so high, the mean width would be 18.6%. The solution itself came to 3.88 W/(m K), as a mean over directions. That and the figures below may be far off, and count as no values. In our tests, crystals that were too anharmonic mostly came out at 0.4 to 0.9 times their measured conductivities, but CuI at 4 times. The force constants were fitted to the forces in 70 randomly displaced supercells, with Born charges found by perturbation theory with r²SCAN.", "By direction, the solution came to 5.50 W/(m K) along a, 4.90 along b and 0.92 along c, and its principal values are 0.91, 4.90 and 5.82. The lowest lies 3° from c.", "The heat capacity is 2.73 MJ/(m³ K). In displacements as large as classical thermal motion's, the cubic forces are 32% of the harmonic ones. The strongest bonds set that figure, which says little of a loosely held atom. Over all the modes, most of which carry little heat, the phonons' widths are on average 99.2% of their frequencies, and would be 18.6% without four-phonon scattering. Four-phonon collisions make 96% of the scattering of those that carry the heat.", "Half of the heat is carried by phonons below 42 cm⁻¹, and nine tenths below 192, in a spectrum that reaches 3479 and whose widest gap runs from 1571 to 3392. Half is carried by free paths of over 0.05 nm, in modes that hold 0.53% of the heat capacity. Half is carried by phonons that are faster than 1.8 km/s, and half by those that live longer than 0.02 ps. These medians follow whichever modes still carry the heat, so more scattering can raise them. Those figures are of the mean over directions. In the worst one, half of the heat is carried by modes that hold 0.33% of the heat capacity, and the carriers' velocities have a median component that way of 1.9 km/s, and their lifetimes a median of 0.02 ps. In the best, those are 0.25%, 1.2 km/s and 0.03 ps.", "By frequency, in steps of 25 cm⁻¹ from zero, the shares of the heat are 8, 47, 16, 5, 4, 3, 5, 2, 2 and 2%, with 5% above 250. By branch, counted from the lowest at each wavevector, the first 6 carry 17, 30, 8, 2, 9 and 2%, and the other 126 together 32%.", "These are the 8 modes with the largest shares of the heat on this mesh of 75 wavevectors, each with its number of equivalent wavevectors, its frequency, speed and lifetime, and their joint share: branch 2 at q = (0, 0, 1/5), ×2, 27 cm⁻¹, 2.5 km/s, 0.20 ps, 13.4%; branch 2 at q = (1/5, 0, −1/5), ×2, 31 cm⁻¹, 2.3 km/s, 0.08 ps, 5.0%; branch 5 at q = (1/5, 0, −1/5), ×2, 61 cm⁻¹, 4.2 km/s, 0.02 ps, 4.9%; branch 1 at q = (1/5, 1/3, 0), ×4, 28 cm⁻¹, 1.5 km/s, 0.08 ps, 3.6%; branch 3 at q = (1/5, 0, 0), ×2, 34 cm⁻¹, 2.7 km/s, 0.04 ps, 3.6%; branch 1 at q = (0, 1/3, 0), ×2, 18 cm⁻¹, 1.7 km/s, 0.09 ps, 3.0%; branch 2 at q = (0, 1/3, 0), ×2, 23 cm⁻¹, 2.2 km/s, 0.05 ps, 2.8%; branch 1 at q = (0, 1/3, 1/5), ×4, 32 cm⁻¹, 1.8 km/s, 0.05 ps, 2.8%. The modes nearest Γ also stand for the longer waves that the mesh misses, so their shares, and those of the lowest frequencies, depend on the mesh. The four-phonon rates are sampled at random, so the lifetime and share of a mode that is scattered mostly that way can be far off.", "It would be 4% higher without four-phonon scattering, the same with one isotope of each element, and the same by relaxation times. Tunnelling between modes gives 100% of it, or 3.9 W/(m K), which is left out of the shares of the heat above. In grains of 100 nm, whose walls scatter every phonon, it is 3.88 W/(m K), or 100% as much. That includes 3.9 W/(m K) of tunnelling, which was calculated again with the walls' scattering added to the modes' widths. Of the heat in those grains, tunnelling aside, half is carried below 42 cm⁻¹ and nine tenths below 192, and the lowest three branches carry 55%. With tunnelling, the conductivity within such a grain is 5.50 W/(m K) along a, 4.90 along b and 0.92 along c. Tunnelling isn't calculated again for the mean values without four-phonon scattering and with one isotope of each element, but is held at 3.9 W/(m K).", "By the fitted force constants, the lowest optical mode at Γ is 38 cm⁻¹, with 35% of its kinetic energy on N (15% on N1 and 13% on N3), 34% on Ca and 25% on K; and the lowest mode of the waves that double the cell, at q = (0, 1/2, 0), is 26 cm⁻¹, with 33% of its kinetic energy on N (12% on N1 and 12% on N3), 33% on Ca and 29% on K. Under 40 cm⁻¹ the fit can be off by tens of cm⁻¹, and can hide a weak instability. A mode can be low because its atoms are heavy, so these shares needn't show which atom is held most loosely.", "At 600 K its phonons are strongly damped. Heat then also shifts their frequencies, which is left out, and can change the value by a third or more. The widths and the four-phonon share may be too high, and the conductivity too low, since the crystal has stiff bonds, with phonons up to 3479 cm⁻¹, and where such bonds swing, as in a molecular ion, this method can overstate four-phonon scattering. Hydrogen's zero-point motion is large, and its effect on the force constants is left out. In our test, r²SCAN gave LiH 1.5 times its measured conductivity, and NaH 3 times a pressed pellet's.", "In its harmonic spectrum, by frozen waves, a mode at Γ or on the zone's boundary is too soft, beside the calculation's noise, to be sure of its frequency or that it's real."]}, "run_times": {"this_property": ["Drawing of randomly displaced supercells: 6 s on 4 vCPUs (AMD EPYC).", "r²SCAN single point, 74 runs: from 7 s (132 atoms, 2 k-points) to 27 s (176 atoms, 4 k-points) on 16 vCPUs, summing to 16 min.", "r²SCAN DFPT permittivity and Born charges with their ground state (44 atoms, 32 k-points, further k-points of its own for the field's response): 42 s on 16 vCPUs (AMD EPYC).", "phono3py and FourPhonon, phonon Boltzmann transport with three-phonon scattering and randomly sampled four-phonon processes, after a fit of force constants to given forces (44 atoms, 75 three-phonon q-points): 14 min on 16 vCPUs (AMD EPYC).", "Together these used 8.2 vCPU-hours."]}}